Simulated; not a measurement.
{"formula": "KNaFeCl4", "space_group": "P2_1", "property": "relaxed structure and formation energy", "method": {"name": "r²SCAN+U+rVV10 (U = 2.5 eV on Fe)", "program": "dft", "known_error": "On oxides and halides with a U in our tests, it missed measured formation enthalpies by 0.03 eV per atom and volumes by 2% on average. Its competing phases and elements may have used any of our builds. Put on one zero, their energies agreed within 0.13 meV per atom in nine of ten, but about one magnetic run in fifty ended in another state."}, "notes": ["A learned potential took the relaxation's first steps, and DFT finished it. No distortion of lower symmetry was looked for, except any that an order of spins or orbitals brings, so the crystal may be unstable against one.", "The hull is built from a list of measured and predicted phases of these elements, in the same method. Most of those were relaxed by a learned potential and then loosely by DFT, which in a few left the potential's cell as it was.", "The energies of the metals with a U, and of O₂, F₂ and Cl₂, each have a shift that is fitted to measured formation enthalpies.", "A label such as Cl1 counts that element's sites, in the structure's order.", "The formation energy is relative to bcc K, bcc Na, Fe's fitted energy and Cl₂'s fitted energy.", "Our list of phases has no other structure of this formula, so none was compared.", "In our tests on five chlorides and bromides, the gap in r²SCAN with a U was up to 1.5 eV too narrow.", "r²SCAN+U+rVV10 can choose the wrong magnetic order, or give one to a crystal that really has none.", "With a U, an order of the d orbitals can distort a crystal far more than it really does."], "caution": "Some of these results are doubtful; see the notes after them.", "values": {"formation_energy_eV_per_atom": -1.724, "energy_above_hull_meV_per_atom": 67, "band_gap_eV": 3.07, "gap_is_direct": true, "least_direct_gap_eV": 3.07, "density_g_per_cm3": 2.39, "volume_Å3_per_atom": 25.73, "magnetic_order": "antiferromagnetic", "kind_of_order_is_decided_in_this_method": true, "net_moment_μB_per_formula_unit": 0.0, "dimensions_of_bonding": 3, "is_polar": true, "nearest_neighbours_Å": {"Fe–Cl": 2.3, "Na–Cl": 2.86, "K–Cl": 3.07}, "neighbours": {"K": "7 Cl at 3.07 to 3.26 Å", "Na": "7 Cl at 2.86 to 2.99 Å", "Fe": "5 Cl (4 at 2.30 to 2.37 and 1 at 3.24 Å)", "Cl1 and Cl2": "1 Fe at 2.30 to 2.37 Å, 2 Na at 2.86 to 2.94 Å and 2 K at 3.20 to 3.26 Å", "Cl3": "1 Fe at 2.32 Å, 1 Na at 2.92 Å and 2 K at 3.07 and 3.25 Å", "Cl4": "2 Fe at 2.32 and 3.24 Å, 2 Na at 2.87 and 2.99 Å and 1 K at 3.08 Å"}, "shortest_distances_of_other_pairs_Å": {"Na–Fe": 3.49, "K–Fe": 3.87}, "lowest_mixture_of_other_formulas": [{"formula": "KFeCl3", "space_group": "Pnma", "share_of_atoms": 0.714, "formation_energy_eV_per_atom": -1.671, "structure_is_from": "the Materials Project"}, {"formula": "NaCl", "space_group": "Fm-3m", "share_of_atoms": 0.286, "formation_energy_eV_per_atom": -2.091, "structure_is_from": "the Materials Project"}], "energy_above_that_mixture_meV_per_atom": 67}, "structure": {"cell": {"a": 6.792, "b": 6.832, "c": 8.133, "beta": 107.31}, "sites": [["K", "2a", 0.2494, 0, 0.0607], ["Na", "2a", 0.2187, 0.0008, 0.5559], ["Fe", "2a", 0.2443, 0.4836, 0.3288], ["Cl", "2a", 0.0087, 0.7357, 0.2735], ["Cl", "2a", 0.0117, 0.7354, 0.732], ["Cl", "2a", 0.4322, 0.4413, 0.136], ["Cl", "2a", 0.4656, 0.3688, 0.5858]], "relaxed_in": "r²SCAN+U+rVV10 (U = 2.5 eV on Fe)", "before_relaxation": {"source": "a calculated one from the Alexandria database", "space_group": "P2_1/m", "cell": {"a": 6.879, "b": 7.125, "c": 8.435, "beta": 107.04}, "sites": [["K", "2e", 0.2478, 0.25, 0.0585], ["Na", "2e", 0.2127, 0.25, 0.5501], ["Fe", "2e", 0.7567, 0.25, 0.676], ["Cl", "2e", 0.544, 0.25, 0.4136], ["Cl", "2e", 0.5601, 0.25, 0.8527], ["Cl", "4f", 0.0129, 0.5049, 0.2735]]}}, "notes_on_the_results": {"notes": ["The crystal's relaxation moved far from the starting structure.", "The crystal's relaxation began in space group P2_1/m with 14 atoms in the primitive cell, and didn't keep that symmetry.", "Through its 7 Cl, Na shares a face with 1 Fe, edges with 2 Na and 3 Fe, and corners with 2 Na. Through its 5 Cl, Fe shares a face with 1 Na, edges with 3 Na, and corners with 2 Fe (Fe–Cl–Fe 131°). That count leaves out K.", "Occupations of the d shells' natural orbitals, out of 1 for each spin, with U = 2.5 eV on Fe: Fe, majority 1.00 × 3, 0.99 × 2 and minority 0.99, 0.12, 0.09, 0.06, 0.04.", "The electrons with a U may settle in several states, and this is the lowest that a search found in this cell. The orbitals with a U have less symmetry than the starting structure, and the atoms were free to follow.", "The band gap is direct, at Γ."]}, "run_times": {"relaxation_and_ground_state": ["The learned potential PET-OMat, first guess at the structure, which DFT may not use (14 atoms): 9 s on 4 vCPUs (AMD EPYC).", "r²SCAN+U+rVV10 single point, 10 runs (14 atoms): from 19 s (24 k-points, light settings) to 1.7 min (24 k-points, spin-polarised, light settings) on 4 vCPUs (Intel Xeon), summing to 9.9 min.", "r²SCAN+U+rVV10 single point, 12 runs (spin-polarised): from 21 s (28 atoms, 12 k-points, light settings) to 4.7 min (14 atoms, 120 k-points) on 16 vCPUs (Intel Xeon), summing to 14 min.", "r²SCAN+U+rVV10 search for the lowest filling of the orbitals, 3 runs (14 atoms, spin-polarised, light settings): from 4.0 min (6 k-points) to 17 min (12 k-points) on 4 vCPUs (Intel Xeon), summing to 26 min.", "r²SCAN+U+rVV10 relaxation, 2 runs (14 atoms, 24 k-points, spin-polarised): 13 s (2 steps) and 1.8 min (11 steps) on 16 vCPUs (Intel Xeon).", "r²SCAN+U+rVV10 single point with band energies, 2 runs (14 atoms, 120 k-points, spin-polarised): 61 s (bands at 35 k-points) and 74 s (bands at 130 k-points) on 16 vCPUs (Intel Xeon).", "Together these used 7.2 vCPU-hours."]}}